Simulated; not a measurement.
{"formula": "MgPdPtGa", "space_group": "F-43m", "property": "optical response and colour of a metal", "method": {"name": "r²SCAN", "program": "dft", "known_error": "In our tests on 21 metals, its reflectance near 633 nm missed the measured one by 4 percentage points in the median, but by 19 to 28 in copper, TiN and AuAl₂, and in an earlier test by 38 in VN."}, "notes": ["The spectrum is that of independent particles, without local fields or spin–orbit coupling. The free electrons' damping isn't calculated, but taken as 0.1 eV. The transitions between bands are smeared by 0.1 eV, and their lifetimes, which would smooth peaks and dips, are left out.", "A reflectance is a flat surface's at normal incidence, and the colour is that of its mirror reflection in daylight. They and ε are means over polarisations. The film is free-standing and has that mean ε, and the sunlight is AM1.5G. The sphere is far smaller than the wavelength, and a value for a range is a mean over photon energy. The dip is the lowest clear local minimum from 390 to 750 nm, and its place is only rough.", "The lowest plasmon is taken as the first energy at which ε₁ rises through zero with an ε₂ under 2, or under 5 if that zero is sharp. The strongest peak of energy loss can lie far higher. Over 8 eV ε₁ often grazes zero, so the plasmon can be many eV wide, and another zero could have counted. Its energy hasn't been tested against measurement."], "values": {"unscreened_plasma_energy_of_free_electrons_eV": 7.56, "lowest_plasmon_eV": 16.49, "interband_onset_eV": null, "reflectance_percent": {"450 nm": 32, "550 nm": 55, "633 nm": 70, "650 nm": 72}, "permittivity_at_633_nm": {"ε1": -8.1, "ε2": 6.0}, "dip_in_reflectance": {"wavelength_nm": 430, "reflectance_percent": 30}, "interband_ε2": {"0.5 eV": 55, "0.75 eV": 21, "1 eV": 7.4, "1.25 eV": 3.9, "1.5 eV": 3.6, "2 eV": 5.2, "3 eV": 6.4, "5 eV": 6.8}, "plasmonic_quality_−ε1/ε2_at_633_nm": 1.4, "colour_CIELAB": {"L*": 80, "a*": 3, "b*": 25, "C*": 26}, "sunlight_absorbed_by_an_opaque_piece_percent": 27, "daylight_through_a_10_nm_film_percent": 53, "absorption_of_a_small_sphere_in_water_um2_per_um3": {"400 to 700 nm": 34, "700 to 1350 nm": 2.6}, "mean_interband_ε2_from_800_to_2500_nm": 15}, "structure": {"cell": {"a": 6.204}, "sites": [["Mg", "4a", 0, 0, 0], ["Pd", "4c", 0.25, 0.25, 0.25], ["Pt", "4d", 0.75, 0.75, 0.75], ["Ga", "4b", 0.5, 0.5, 0.5]], "relaxed_in": "r²SCAN", "starting_structure": "a calculated one from the Alexandria database"}, "ground_state": {"method": "r²SCAN", "program": "dft", "energy_above_hull_meV_per_atom": 25, "magnetic_order": "none"}, "notes_on_the_results": {"notes": ["The mean ε₁ first rises through zero at 2.72 eV, but with an ε₂ of 5.5 that is too damped to count as a plasmon. The lowest zero that is sharp, or has little loss, is the plasmon at 16.49 eV.", "Up to 8 eV, the mean ε₂ of the transitions between bands has a local peak of 11 at 3.6 eV. It is already over 1 at 0.3 eV, the lowest energy that is looked at, so no onset is given. A clear window, in which it stays under 1 just above the plasmon, is looked for only where the plasmon lies under 5 eV.", "Between 0.5 and 5 eV, a small sphere of it in water absorbs with its most prominent peak at 2.47 eV, where its cross-section for each volume is 46 μm² per μm³ and ε is −2.4 + 5.5i. By 5 eV that cross-section has risen further, to 62. The sphere's plasmon needs ε₁ near −3.5 and a small ε₂."]}, "run_times": {"this_property": ["r²SCAN single point with independent-particle optics (4 atoms, 1,024 k-points, 60 bands, k·p interpolation between the k-points): 21 s on 4 vCPUs (AMD EPYC)."]}}